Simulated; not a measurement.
{"formula": "SrRhSn3", "space_group": "I4mm", "property": "Mössbauer parameters", "of": {"nucleus": "119Sn"}, "method": {"name": "r²SCAN", "program": "dft", "known_error": "In our tests its isomer shifts missed 27 measured ones by 0.12 mm/s on average, and its splittings were typically a quarter off, and too large for tin(II)."}, "notes": ["The parameters are for atoms at rest. Velocities are for the γ ray of 23.87 keV. The splitting has the sign of eQVzz, for the excited level's tabulated quadrupole moment Q of −132 mb (Stone, IAEA, INDC(NDS)-0833, 2021). A site's number counts its element's sites in the structure's order.", "The isomer shift is against CaSnO₃ or SnO₂, from the density at the nucleus by a straight line that is fitted to the measured shifts of 27 sites. How well it ranks similar crystals hasn't been tested.", "Spin–orbit coupling is left out, which can move the gradients at and beside Sn. In our tests it moved some heavy elements' by next to nothing, and Bi's in Bi₂Se₃ by over half."], "values": {"sites": {"Sn1": {"isomer_shift_mm_per_s": 2.17, "quadrupole_splitting_mm_per_s": 1.09, "Vzz_1e21_V_per_m2": -13.2, "asymmetry": 0, "Vzz_axis": "along c (towards a neighbouring Rh)"}, "Sn2": {"isomer_shift_mm_per_s": 2.12, "quadrupole_splitting_mm_per_s": -1.93, "Vzz_1e21_V_per_m2": 23.0, "asymmetry": 0.27, "Vzz_axis": "at right angles to c"}}, "mean_isomer_shift_mm_per_s": 2.14}, "structure": {"cell": {"a": 4.812, "c": 11.085}, "sites": [["Sr", "2a", 0, 0, 0], ["Rh", "2a", 0, 0, 0.3459], ["Sn", "2a", 0, 0, 0.5756], ["Sn", "4b", 0, 0.5, 0.2501]], "relaxed_in": "r²SCAN", "starting_structure": "a calculated one from the Alexandria database"}, "ground_state": {"method": "r²SCAN", "program": "dft", "energy_above_hull_meV_per_atom": 8, "magnetic_order": "none"}, "notes_on_the_results": {"notes": ["By Löwdin's projections, Sn1's valence shell holds 1.41 s and 2.65 p electrons, of which the p orbital along the axis of Vzz holds 0.92 electrons, and the two across it 0.86 each on average; Sn2's valence shell holds 1.42 s and 2.58 p electrons, of which the p orbital along the axis of Vzz holds 0.70 electrons, and the two across it 0.94 each on average. These counts move charge from anions to cations, so they compare only between sites with like neighbours, and to about 0.03 electron. In our tests such counts followed large changes of a gradient, but not always those of about 10%. In a few test crystals an s electron was worth about +3.6 mm/s of shift, and a p electron −0.4."]}, "run_times": {"this_property": ["r²SCAN single point with electric field gradients, 2 runs (5 atoms): 22 s (1,600 k-points) and 46 s (3,200 k-points) on 4 vCPUs (AMD EPYC).", "r²SCAN single point (5 atoms, 800 k-points): 19 s on 4 vCPUs (AMD EPYC).", "Together these used 5.8 vCPU-minutes."]}}